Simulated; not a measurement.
{"formula": "Ga2O3", "space_group": "C2/m", "property": "relaxed structure and ground state", "method": {"name": "AM05", "program": "VASP 6.6.1", "in_general": "The crystal is relaxed with density functional theory in VASP, a plane-wave PAW code, using AM05, a GGA functional, with spin. DFT starts from a learned potential's guess (PET-MAD or PET-OMat) where that lies near the starting structure, and from the starting structure too where the guess goes far. A few collinear magnetic orders are tried wherever a moment survives, and the relaxation keeps the starting symmetry unless such an order lowers it. All this is at 0 K, for perfectly ordered crystals, without zero-point energy, spin–orbit coupling, a Hubbard U or long-range dispersion forces. VASP gives the energies, forces and stresses, and our own optimiser moves the atoms and the cell, with the stress corrected for the finite cutoff."}, "values": {"volume_Å3_per_atom": 10.63, "density_g_per_cm3": 5.86, "band_gap_eV": 2.26, "least_direct_gap_eV": 2.29, "magnetic_order": "none"}, "structure": {"cell": {"a": 12.319, "b": 3.053, "c": 5.82, "beta": 103.75}, "sites": [["Ga", "4i", 0.0902, 0, 0.2949], ["Ga", "4i", 0.3414, 0, 0.1855], ["O", "4i", 0.1643, 0, 0.6095], ["O", "4i", 0.1735, 0, 0.0636], ["O", "4i", 0.4962, 0, 0.7566]], "relaxed_in": "AM05", "starting_structure": "a measured one from the Crystallography Open Database", "before_relaxation": {"space_group": "C2/m", "cell": {"a": 12.214, "b": 3.037, "c": 5.798, "beta": 103.83}, "sites": [["Ga", "4i", 0.0905, 0, 0.2946], ["Ga", "4i", 0.3413, 0, 0.186], ["O", "4i", 0.1645, 0, 0.6098], ["O", "4i", 0.1733, 0, 0.0632], ["O", "4i", 0.4959, 0, 0.7566]]}}, "measured": ["Measured at 273 K: a = 12.214 Å, b = 3.037 Å, c = 5.798 Å and β = 103.83° (Åhman et al., Acta Crystallographica C, 1996; COD 2004987). The relaxed volume is 1.8% larger. In the measured cell, the relaxed fractional coordinates put every atom within 0.01 Å of its measured place."], "notes_on_the_results": {"notes": ["Relaxed Ga₂O₃: space group C2/m, 10 atoms in the primitive cell, 10.63 Å³ per atom, 5.86 g/cm³", "Neighbours: Ga1 has 4 O (3 at 1.84 and 1 at 1.88 Å) [GaO₄ tetrahedron, angles 106 to 119°]. Ga2 has 6 O (3 at 1.95, 1 at 2.02 and 2 at 2.08 Å) [GaO₆ octahedron, angles 81 to 103°]. O1 has 3 Ga (1 at 1.84 and 2 at 1.95 Å). O2 has 4 Ga (1 at 1.88, 1 at 2.02 and 2 at 2.08 Å). O3 has 3 Ga (2 at 1.84 and 1 at 1.95 Å). The shortest Ga–Ga distance is 3.05 Å.", "Elemental O couldn't be calculated in AM05, so there is no formation energy.", "Magnetism: no moments survive from a start with parallel spins.", "Band gap (AM05): 2.26 eV, indirect, from a point near k = (1, 0.1, −0.5) to Γ. The least direct gap is 2.29 eV, at Γ. Here k is in the reciprocal axes of the conventional cell."]}, "run_times": {"this_calculation": ["VASP, AM05 single point, 2 runs (10 atoms): 26 s (60 k-points, spin-polarised, light settings) and 31 s (200 k-points) on 16 vCPUs.", "The learned potential PET-OMat, finite-difference Hessian to precondition DFT's relaxation (10 atoms): 11 s on 4 vCPUs (AMD EPYC).", "VASP, AM05 relaxation (10 atoms, 60 k-points, 3 steps): 44 s on 16 vCPUs (Intel Xeon).", "VASP, AM05 single point with band energies (10 atoms, 96 k-points, bands at 227 k-points): 72 s on 16 vCPUs (AMD EPYC).", "Together these used 47 vCPU-minutes."]}}